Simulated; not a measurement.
{"film": "amorphous Ga–Zn oxide (Ga:Zn = 1:1)", "defect": "an added water molecule", "series": "Water molecules in amorphous Ga–Zn oxide (Ga:Zn = 1:1), from site to site", "method": "Plane-wave PAW DFT in our DFT code, at the one k-point (¼, ¼, ¼) and at the film's own fixed lattice. r²SCAN found the structures, with the middle of a smooth cutoff at 330 eV in the searches and then at 540 eV. HSE06, DD-PBE0 and HISS are single points at those structures, at 510 eV. DD-PBE0 has 1/ε∞ = 0.306 of exact exchange, by the film's calculated ε∞, and HISS is a double range-separated hybrid. An even number of electrons was relaxed without spin, and then tested for a lower magnetic state in r²SCAN, but not in the hybrids. \"HSE06, relaxed\" is no single point, but has each structure converged again in HSE06. At each charge DFT relaxed starting structures about the site. Where a first round of those gave a form of the wanted sort, with an even number of electrons, a learned potential proposed more. The lowest form of that sort was taken, which needn't be the lowest in the cell. Where hops were searched, it then settled, step by step, into any lower minimum that it reaches with its charge kept, either over less than 0.2 eV or, if that minimum is no hop away, by a way no higher than its lowest hop. The film wasn't annealed about it. Only the neutral molecule was searched, whole or split into two hydroxyls. For those, each H in turn was also tried on every O within 6 Å of the chosen one, so they needn't be neighbours. The first starts lay within about 3.5 Å of the chosen O, and were followed wherever they relaxed to. No dispersion correction was added, which would lower a molecule's energy in the film. Its turning and rattling are treated as harmonic vibrations, which is crude in a wide void. A formation energy counts from the free molecule at rest. The edges are from a 2×2×2 mesh through Γ. Electrons that spread over more than a quarter of the atoms are the band's, and give no value. Atoms' charges and spins, lengths and harmonic wavenumbers are r²SCAN's, the last with all but the defect's own atoms held. A free energy adds the ideal gases, those atoms' modes and an O₂'s spin states, less the chosen O's three modes for each O of the film that those atoms include or replace, and no other change in the film's vibrations or edges. To see whether the glass itself had relaxed, each of r²SCAN's forms was undone and relaxed, which can miss a gain. A form one hop away wasn't, and may include one. It's the end of a hop that was recorded, and others may end lower. In, Ga and Zn count as bonded to O, F or N within 2.65, 2.35 and 2.5 Å, and to Cl within 0.35 more. Two anions are bonded within 2.1 Å, or 2.3 with Cl. A metal's count of O leaves out an added O₂. Its bond to O is broken or made if it passes that length by 0.15 Å on both sides. Coordinates are in Å from the middle of the defect's anions, or from the O that has most of a lone hole, as are a form's distances to the chosen site and to other forms. The film's change leaves out any atom that is added or taken out, with its bonds.", "film's_making": "The film is modelled by 8 cubic, periodic and stoichiometric cells of 162 atoms, with no surface and no hydrogen of their own. A learned potential cooled each from a melt, at 10 K/ps from 1,900 to 700 K, at no pressure. r²SCAN relaxed the cells to zero pressure, though a cube keeps a shear stress of about 1 GPa, and aged them: it put a vacancy (neutral, and +2) or a proton at each O, or a hydride beside each metal atom, relaxed, undid that and relaxed again, and kept any form that was over 0.04 eV lower with no O–O or metal–metal bond. A wider search can still find lower ones. A sputtered or ALD film isn't made so, and its structure may differ.", "known_errors": "At 30 sites of ten such defects in three compositions, r²SCAN's search was repeated with up to twice the starts and other random shakes. Of their 55 forms, 51 kept their energy within 0.05 eV. The other four differed by 0.3 to 0.5 eV (20 to 35% of r²SCAN's mean gap), two each way, so a search can miss a lower form. In cells four times as large, relaxed again in r²SCAN at the lower cutoff and with no new search, 55 formation energies moved by 0.13 eV, and 39 levels by 0.12 (root mean squares; both about 9% of that gap). Those of charged added O, of two holes and of two trapped electrons moved by up to 0.5. At the same structures, 16 r²SCAN levels differed in VASP by 0.04 eV, and 47 formation energies by 0.08 (root mean squares; 3 and 6% of that gap).", "lab_check": "No energy or level of this defect in an amorphous film was compared with a measurement, so those and their trends with composition are unchecked. In crystals, the enthalpies of making Zn(OH)₂, GaOOH and In(OH)₃ from their metals' oxides and water vapour were compared with measured ones, at 298 K and with r²SCAN's harmonic modes. HSE06's were 20% off (0.14 eV for each H₂O; a root mean square), within our bar of 0.2 eV, DD-PBE0's 19%, HISS's 18% and r²SCAN's 6%. HSE06's changes between metals were off by 97% of the measured changes (0.2 eV), which misses our bar of 50%, mostly as it binds GaOOH's water too weakly. The other hybrids' were about as far off, and r²SCAN's by 25%.", "cell": {"atoms": "Ga36 Zn36 O90", "side_Å": 12.53, "film's_density_g/cm³": 5.17}, "site": "cell 2, site 75, an O that was chosen beside its cell's widest void", "cell's_gap_eV": {"r²SCAN": 1.89, "HSE06": 3.14, "DD-PBE0": 4.41, "HISS": 4.07, "HSE06, relaxed": 3.17}, "charges": [{"charge": "0", "starting_structures": "173", "it_is": "two hydroxyls", "its_anions": [{"atom": "O", "its_metals_(and_how_many_O_each_has)": "Zn at 2.01 Å (4 O), Zn at 2.04 Å (5 O), Zn at 2.07 Å (5 O)", "Bader_charge_e": -1.25}, {"atom": "O", "its_metals_(and_how_many_O_each_has)": "Zn at 1.95 Å (4 O), Zn at 1.97 Å (4 O), Zn at 2.15 Å (5 O)", "Bader_charge_e": -1.24}], "hydrogen": [{"nearest_O_Å": 0.966, "next_O_Å": 2.49, "between_those_O_Å": 2.96, "nearest_O's_metals": "Zn at 1.95 Å (4 O), Zn at 1.97 Å (4 O), Zn at 2.15 Å (5 O)", "other_H_Å": 5.412, "Bader_charge_e": 0.58}, {"nearest_O_Å": 0.971, "next_O_Å": 2.52, "between_those_O_Å": 3.41, "nearest_O's_metals": "Zn at 2.01 Å (4 O), Zn at 2.04 Å (5 O), Zn at 2.07 Å (5 O)", "other_H_Å": 5.412, "Bader_charge_e": 0.59}], "from_the_chosen_site_Å": 4.51, "film's_change": {"furthest_move": "Zn by 1.54 Å", "move_over_0.5_Å": "4 Zn", "bonds_broken": "3 Zn–O", "bonds_made": "1 Zn–O"}, "its_own_atoms'_wavenumbers_cm⁻¹": [3740, 3666, 955, 800, 671, 622, 454, 434, 403, 333, 263, 235], "formation_energy_eV": {"r²SCAN": -1.71, "HSE06": -1.39, "DD-PBE0": -1.49, "HISS": -1.62, "HSE06, relaxed": -1.39}, "to_add_for_a_free_energy_eV": {"against": "0.01 bar of H₂O", "100 °C": 0.84}, "lowest_form_of_the_other_sort": {"it_is": "a whole molecule", "its_anions": [{"atom": "O", "its_metals_(and_how_many_O_each_has)": "Zn at 2.22 Å (4 O), Zn at 2.27 Å (4 O)", "Bader_charge_e": -1.27}], "hydrogen": [{"nearest_O_Å": 1.054, "next_O_Å": 1.47, "between_those_O_Å": 2.5, "nearest_O's_metals": "Zn at 2.22 Å (4 O), Zn at 2.27 Å (4 O)", "other_H_Å": 1.634, "Bader_charge_e": 0.64}, {"nearest_O_Å": 0.97, "next_O_Å": 2.45, "between_those_O_Å": 2.8, "nearest_O's_metals": "Zn at 2.22 Å (4 O), Zn at 2.27 Å (4 O)", "other_H_Å": 1.634, "Bader_charge_e": 0.6}], "from_the_chosen_site_Å": 2.58, "film's_change": {"furthest_move": "Zn by 0.52 Å", "move_over_0.5_Å": "1 Zn", "bonds_broken": "1 Zn–O"}, "atoms_within_3.5_Å_xyz": "O 0.00 0.00 0.00; H -0.81 -0.17 -0.50; H -0.25 -0.01 1.02; Zn 1.79 0.84 -1.01; Zn 0.36 -2.23 0.20; O -0.27 0.19 2.48; O -1.54 -2.28 0.51; O 1.04 0.23 -2.69; Zn 1.84 0.04 2.25; O 1.73 -1.83 1.54; Zn -1.95 2.18 -0.43; Zn -1.28 1.78 2.27; O 1.73 -2.41 -1.24; O 3.22 0.22 0.18; Zn -0.90 0.63 -3.10; O -0.43 3.10 1.09; O -1.29 2.19 -2.16; O -2.96 1.35 0.96; O -2.26 -0.82 -2.41; O 1.84 2.79 -0.69", "its_own_atoms'_wavenumbers_cm⁻¹": [3660, 2110, 1591, 1175, 710, 648, 298, 228, 186], "formation_energy_eV": {"r²SCAN": -0.92, "HSE06": -0.54, "DD-PBE0": -0.57, "HISS": -0.62, "HSE06, relaxed": -0.55}, "to_add_for_a_free_energy_eV": {"against": "0.01 bar of H₂O", "100 °C": 0.8}}}], "two_hydroxyls_over_the_whole_molecule_eV": {"r²SCAN": -0.79, "HSE06": -0.85, "DD-PBE0": -0.92, "HISS": -1.0, "HSE06, relaxed": -0.85}, "notes": ["At charge 0, the film doesn't go back once the defect is undone, but in r²SCAN stays 0.16 eV over where it began."], "note_on_the_runs": "A run of rough relaxations has up to four, with the time of all and the steps of the longest.", "run_times": ["rough r²SCAN relaxations of a search, in our DFT code, 47 runs (162 to 165 atoms): 212 to 2,329 s each on 4 vCPUs (AMD EPYC, Intel Xeon).", "relaxations with a learned potential, and not DFT (165 atoms): 7 s on one shared H100.", "r²SCAN relaxation and single point, in our DFT code, 4 runs (162 to 165 atoms): 195 to 499 s each on 8 vCPUs (AMD EPYC, Intel Xeon).", "single points in HSE06, DD-PBE0, HISS, with the search for lower states, in our DFT code, 3 runs (162 to 165 atoms): 39 to 49 s each on one H100.", "HSE06 relaxation and single point, in our DFT code, 3 runs (162 to 165 atoms): 22 to 23 s each on one H100.", "r²SCAN force constants by finite differences, in our DFT code, 3 runs (162 to 165 atoms): 173 to 1,915 s each on 8 vCPUs (AMD EPYC, Intel Xeon).", "the molecule H₂O in each method, with its modes, in our DFT code (3 atoms): 168 s on 8 vCPUs (AMD EPYC).", "single points in r²SCAN, HSE06, DD-PBE0, HISS, with the search for lower states, in our DFT code (162 atoms): 104 s on one H100.", "single points in HSE06, with the search for lower states, in our DFT code (162 atoms): 36 s on one H100."]}